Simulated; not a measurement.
{"formula": "Co6Zn2CN", "space_group": "P4/mmm", "property": "optical response and colour of a metal", "method": {"name": "r²SCAN", "program": "dft", "known_error": "In our tests on 21 metals, its reflectance near 633 nm missed the measured one by 4 percentage points in the median, but by 19 to 28 in copper, TiN and AuAl₂, and in an earlier test by 38 in VN."}, "notes": ["The spectrum is that of independent particles, without local fields or spin–orbit coupling. The free electrons' damping isn't calculated, but taken as 0.1 eV. The transitions between bands are smeared by 0.1 eV, and their lifetimes, which would smooth peaks and dips, are left out.", "A reflectance is a flat surface's at normal incidence, and the colour is that of its mirror reflection in daylight. They and ε are means over polarisations. The film is free-standing and has that mean ε, and the sunlight is AM1.5G. The sphere is far smaller than the wavelength, and a value for a range is a mean over photon energy.", "These are the figures of the magnetic order that is given, and can change much with that order. The plasma energy and colour can be far off if the moments are false.", "The lowest plasmon is taken as the first energy at which ε₁ rises through zero with an ε₂ under 2, or under 5 if that zero is sharp. The strongest peak of energy loss can lie far higher. Over 8 eV ε₁ often grazes zero, so the plasmon can be many eV wide, and another zero could have counted. Its energy hasn't been tested against measurement.", "The remaining notes are on the crystal's structure and ground state.", "r²SCAN can give a metal moments that are too large, or that the real one lacks, and can choose the wrong order.", "r²SCAN puts the magnetic metals Cr, Fe and Co too low in energy beside many of their compounds, so this crystal's energy above the hull may be too high."], "caution": "The crystal's structure or ground state is in some doubt; see the notes after the results.", "structure": {"cell": {"a": 3.717, "c": 7.459}, "sites": [["Co", "2e", 0, 0.5, 0.5], ["Co", "2f", 0, 0.5, 0], ["Co", "2g", 0, 0, 0.2502], ["Zn", "2h", 0.5, 0.5, 0.247], ["C", "1a", 0, 0, 0], ["N", "1b", 0, 0, 0.5]], "relaxed_in": "r²SCAN", "starting_structure": "a calculated one, made by putting other elements into a structure from the Materials Project or the Crystallography Open Database and relaxing it with the learned potential PET-OMat"}, "values": {"unscreened_plasma_energy_of_free_electrons_eV": 3.38, "least_unscreened_plasma_energy_over_polarisations_eV": 3.17, "polarisation_of_plasmon_and_onset": "none, as they are those of the mean ε", "lowest_plasmon_eV": 16.25, "interband_onset_eV": null, "reflectance_percent": {"450 nm": 42, "550 nm": 51, "633 nm": 54, "650 nm": 56}, "permittivity_at_633_nm": {"ε1": -1.8, "ε2": 18}, "interband_ε2": {"0.5 eV": 38, "0.75 eV": 33, "1 eV": 25, "1.25 eV": 21, "1.5 eV": 27, "2 eV": 17, "3 eV": 9.4, "5 eV": 9.7}, "plasmonic_quality_−ε1/ε2_at_633_nm": 0.1, "colour_CIELAB": {"L*": 76, "a*": -2, "b*": 9, "C*": 9}, "sunlight_absorbed_by_an_opaque_piece_percent": 47, "daylight_through_a_10_nm_film_percent": 28, "width_of_hyperbolic_range_eV": 0.0, "absorption_of_a_small_sphere_in_water_um2_per_um3": {"400 to 700 nm": 19, "700 to 1350 nm": 5.0}, "mean_interband_ε2_from_800_to_2500_nm": 28}, "ground_state": {"method": "r²SCAN", "program": "dft", "energy_above_hull_meV_per_atom": 78, "magnetic_order": "ferromagnetic", "kind_of_order_is_decided_in_this_method": false}, "notes_on_the_results": {"notes": ["The free electrons' plasma energy is 3.38 eV (3.5 across c and 3.2 along c). The mean ε₁ first rises through zero at 0.86 eV, but with an ε₂ of 31 that is too damped to count as a plasmon. The lowest zero that is sharp, or has little loss, is the plasmon at 16.25 eV.", "Up to 8 eV, the mean ε₂ of the transitions between bands has local peaks of 28 at 1.6 eV, 12 at 3.7 eV and 13 at 5.4 eV. It is already over 1 at 0.3 eV, the lowest energy that is looked at, so no onset is given. A clear window, in which it stays under 1 just above the plasmon, is looked for only where the plasmon lies under 5 eV.", "Between 0.5 and 5 eV, a small sphere of it in water absorbs with its most prominent peak at 3.96 eV, where its cross-section for each volume is 39 μm² per μm³ and ε is 0.85 + 8.3i for the polarisation that absorbs most. The sphere's plasmon needs ε₁ near −3.5 and a small ε₂.", "From 0.44 eV to 0.69 eV, ε₁ is negative for one polarisation and positive for another, and that is the widest of several such stretches. But to count as hyperbolic it has to be larger in size than ε₂ in both, and no such range is 0.05 eV wide. Within that stretch it comes nearest at 0.52 eV, where ε is −12 + 46i across c and 8.2 + 48i along c.", "The remaining notes are on the crystal's structure and ground state.", "The magnetic order is undecided, since the lowest states are too close to rank with confidence."]}, "run_times": {"this_property": ["r²SCAN single point with independent-particle optics (10 atoms, 968 k-points, 66 empty bands, k·p interpolation between the k-points, spin-polarised): 18 min on 16 vCPUs (AMD EPYC)."]}}